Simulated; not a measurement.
{"material": "hydrogenated amorphous silicon, with 10% H", "defect": "H vacancy", "method": "These results are calculated by density functional theory, in the hybrid HSE06 unless a key names another functional. The film is modelled by 6 periodic cells, with no surface, which were chosen from 20 for a low energy, a wide gap and few dangling bonds. First learned NEP potentials quenched them from the melt at about 20 K/ps and a chosen density, with springs against gas molecules, and the learned PET-MAD-S 1.6 annealed those. r²SCAN then aged each by keeping whichever of over 100 local disturbances lowered it, and r²SCAN+rVV10 relaxed it to zero stress. Plain r²SCAN then relaxed its atoms once more. Each site is a random H atom of a cell. The film only relaxes about the defect, and isn't melted or annealed with it. The search can move the defect by a bond or more, and to another place at each charge. A plane-wave PAW code relaxed each charge at fixed volume and spin, first in r²SCAN (500 eV) from distorted starts and from the neighbouring charges' structures, and then in HSE06 (450 eV) from the best of those, at Γ. Spin–orbit coupling and zero-point motion are left out. Charged cells have Kumagai and Oba's correction, and vertical levels that of Gake et al., both in our own code, with the film's dielectric constants from perturbation theory in r²SCAN, at Γ in one to three of its cells.", "known_error": "The cell's size and the search weren't tested for this film. In oxides and nitrides each moved a site's level in HSE06 by about 0.2 eV. Three of its six cells have a three-fold Si of their own, and HSE06 gaps about 0.35 eV narrower. A state with no unpaired electron may hold its pair away from any added defect.", "check_against_measurements": "Only one quantity was checked in this film. In HSE06, the U of the dangling bond that an H vacancy leaves was 0.15 eV, with a standard deviation of 0.24 over four sites, against about 0.3 from spin resonance.", "definitions": "A level is the Fermi level at which two relaxed charges are equal in energy, whatever barrier lies between them. A vertical level keeps the atoms of its first charge, and has no attraction between electron and hole. Each method's edges are its own highest filled and lowest empty levels of the same cell with nothing added. They can be tail states, and they and the film's own traps can lie on the miscoordinated atoms that a fast quench leaves. U is the level at which a charge gains an electron less that at which it loses one. It is given only at sites where every carrier is on or beside the defect, so its mean needn't be the difference of the mean levels. A carrier counts as spread if under about half of it lies in a sphere of 15 atoms' volume. So small a cell can't hold a shallow, hydrogen-like state. A state with no unpaired electron is spin-restricted. Each method has its own state of each charge, which is the lowest that it found, except that one with a spread carrier has to be 0.7 eV lower to count, and one with a carrier trapped elsewhere 0.5 eV. Charges that weren't tried can be lower, as the film itself can trap further carriers. A bond is any contact within 0.45 Å of the covalent radii's sum that no third atom bridges at over 80°. Formation energies have the Fermi level at the method's own valence edge, and exchange atoms with H₂ molecules. They leave out what the glass itself gained, where undoing the defect shows a gain. That as first relaxed is of the vacancy where it was made, with no search. An atom's spin or share is that in its Voronoi cell.", "charges_tried": ["+1", "0", "−1"], "site": "2 of 6", "place_angstrom": [11.34, 1.05, 0.19], "bonds_of_the_H_that_was_there_in_r2scan": "Si at 1.49 Å", "the_host_cells_atoms_by_number_of_bonds_in_r2scan": {"H": {"1": 12}, "Si": {"4": 108}}, "structure_before_relaxing_made_from_the_r2scan_host": {"lattice_angstrom": [[13.572, 0.28, -0.126], [0.276, 13.263, -0.03], [-0.128, -0.032, 12.949]], "positions_angstrom": {"H1": [11.64, 12.25, 12.1], "H2": [11.4, 9.53, 2.4], "H3": [11.88, 3.35, 0.7], "H4": [12.32, 9.52, 11.03], "H5": [9.45, 11.21, 11.63], "H6": [9.64, 12.77, -0.16], "H7": [11.96, 5.13, 12.61], "H8": [11.88, 5.89, 1.84], "H9": [1.2, 8.17, 11.28], "H10": [12.5, 7.93, 0.6], "H11": [12.25, 10.14, 0.12], "Si12": [7.62, 10.77, 1.34], "Si13": [1.18, 11.09, 5.65], "Si14": [9.28, 8.38, 11.72], "Si15": [6.06, 0.28, 12.4], "Si16": [3.31, 11.58, 9.46], "Si17": [6.36, 5.59, 10.45], "Si18": [-0.84, 11.26, 0.15], "Si19": [13.42, 12.73, 8.84], "Si20": [6.17, 3.42, 11.25], "Si21": [3.55, 8.13, 6.7], "Si22": [13.53, 3.16, 8.99], "Si23": [9.01, 2.97, 12.09], "Si24": [6.84, 10.78, 7.41], "Si25": [6.54, 0.76, 3.61], "Si26": [8.73, 8.7, 1.03], "Si27": [9.57, 3.83, 8.27], "Si28": [9.57, 8.93, 4.97], "Si29": [1.11, 10.61, 9.73], "Si30": [0.94, 10.8, 3.3], "Si31": [2.59, 0.47, 2.51], "Si32": [8.69, 7.71, 8.59], "Si33": [12.78, 12.33, 2.23], "Si34": [8.77, 12.8, 4.57], "Si35": [2.52, 4.09, 4.87], "Si36": [8.63, 11.31, 8.87], "Si37": [6.36, 6.62, 4.83], "Si38": [12.58, 2.44, 3.77], "Si39": [5.58, 7.16, 6.92], "Si40": [10.54, 12.89, 2.93], "Si41": [12.79, 7.16, 9.1], "Si42": [6.57, 8.65, 8.38], "Si43": [13.65, 0.07, 6.66], "Si44": [4.31, 14.51, -0.78], "Si45": [2.93, 11.34, 2.13], "Si46": [1.36, 1.55, 7.8], "Si47": [3.37, 2.33, 1.29], "Si48": [3.93, 3.93, 2.96], "Si49": [4.79, 5.73, 8.62], "Si50": [7.15, 1.16, 1.39], "Si51": [0.27, 4.97, 10.11], "Si52": [11.57, 2.64, 7.9], "Si53": [11.29, 0.86, 9.53], "Si54": [9.61, 1.22, 5.88], "Si55": [8.52, 6.52, 10.56], "Si56": [3.95, 2.96, 10.58], "Si57": [1.79, 0.21, 11.96], "Si58": [7.94, 10.65, 5.25], "Si59": [1.12, 11.29, 12.0], "Si60": [3.04, 2.6, 6.68], "Si61": [0.58, 7.5, 5.02], "Si62": [8.64, 6.7, 5.14], "Si63": [10.78, 2.36, 0.62], "Si64": [8.31, 10.46, 11.02], "Si65": [4.95, 8.57, 10.24], "Si66": [6.84, 7.26, 1.14], "Si67": [1.13, 8.51, 3.02], "Si68": [12.56, 6.13, 4.92], "Si69": [6.18, 2.18, 7.05], "Si70": [3.12, 5.78, 1.89], "Si71": [11.35, 9.01, 6.56], "Si72": [6.82, 2.75, 4.8], "Si73": [3.17, 7.6, 8.94], "Si74": [11.63, 6.71, 7.04], "Si75": [5.97, 4.59, 3.74], "Si76": [9.41, 5.96, 7.2], "Si77": [11.95, 1.46, 5.87], "Si78": [4.61, 11.76, 7.46], "Si79": [10.42, 1.97, 2.85], "Si80": [7.43, 5.11, 1.99], "Si81": [4.44, 11.06, 3.89], "Si82": [9.11, 3.03, 4.43], "Si83": [11.32, 8.63, 10.38], "Si84": [11.99, 4.53, 11.24], "Si85": [3.45, 10.38, 5.92], "Si86": [1.82, 7.99, 12.63], "Si87": [9.03, 12.71, 1.19], "Si88": [9.78, 4.56, 10.51], "Si89": [4.43, 0.68, 6.43], "Si90": [3.36, 7.62, 3.25], "Si91": [2.68, 6.52, 5.24], "Si92": [4.61, 13.36, 4.14], "Si93": [9.27, 5.19, 3.49], "Si94": [0.23, 1.53, 13.04], "Si95": [5.71, 8.06, 3.08], "Si96": [0.89, 8.46, 8.77], "Si97": [1.66, 0.22, 9.67], "Si98": [8.94, 0.3, 9.42], "Si99": [6.44, 11.22, 12.24], "Si100": [1.53, 3.51, 0.36], "Si101": [0.19, 0.78, 2.39], "Si102": [4.39, 10.55, 11.32], "Si103": [13.7, 9.46, 6.46], "Si104": [7.59, 1.45, 11.01], "Si105": [8.4, 1.84, 7.76], "Si106": [6.53, 10.23, 3.4], "Si107": [0.3, 7.33, 1.18], "Si108": [12.53, 2.25, 10.98], "Si109": [11.16, 6.38, 3.04], "Si110": [4.51, 3.43, 8.28], "Si111": [5.44, 7.02, 12.03], "Si112": [7.29, 3.37, 0.48], "Si113": [3.33, 6.24, 12.59], "Si114": [2.27, 4.52, 11.38], "Si115": [10.32, 8.57, 2.77], "Si116": [0.86, 5.15, 1.89], "Si117": [2.79, 10.1, 13.03], "Si118": [0.27, 4.17, 4.03], "Si119": [10.22, 9.56, 8.53]}}, "gap_in_hse06_ev": 1.76, "gap_in_r2scan_ev": 1.37, "levels": [{"charges": "+1/0", "above_valence_edge_in_hse06_ev": 0.8, "below_conduction_edge_in_hse06_ev": 0.97, "above_valence_edge_in_r2scan_ev": 0.58}, {"charges": "0/−1", "above_valence_edge_in_hse06_ev": 0.66, "below_conduction_edge_in_hse06_ev": 1.1, "above_valence_edge_in_r2scan_ev": 0.38}, {"charges": "+1/−1", "above_valence_edge_in_hse06_ev": 0.73, "below_conduction_edge_in_hse06_ev": 1.03, "above_valence_edge_in_r2scan_ev": 0.48, "notes_on_hse06": ["Here the pair of carriers wasn't located, and may lie away from the defect."]}], "vertical_levels": [{"from_charge": "+1", "to_charge": "0", "above_valence_edge_in_hse06_ev": 0.93, "below_conduction_edge_in_hse06_ev": 0.83}, {"from_charge": "0", "to_charge": "+1", "above_valence_edge_in_hse06_ev": 0.67, "below_conduction_edge_in_hse06_ev": 1.09}, {"from_charge": "0", "to_charge": "−1", "above_valence_edge_in_hse06_ev": 1.27, "below_conduction_edge_in_hse06_ev": 0.49}], "u_by_charge_in_hse06_ev": {"0": -0.14}, "neutral_formation_energy_as_first_relaxed_in_hse06_ev": 0.48, "neutral_formation_energy_as_first_relaxed_in_r2scan_ev": 0.38, "states_in_hse06": [{"charge": "+1", "unpaired_electrons": 0, "lowest_of_the_charges_tried_at_fermi_levels": "below 0.73 eV", "formation_energy_in_hse06_ev": -0.32, "formation_energy_in_r2scan_ev": -0.2, "correction_included_in_hse06_ev": 0.1, "shortest_new_or_shortened_bonds_of_the_film": ["Si63–Si94 at 2.52 Å"], "unpaired_electrons_tried_in_either_method": [0], "starts": {"HSE06": 1, "r²SCAN": 8}, "largest_force_ev_per_angstrom": 0.027, "relaxed_positions_of_atoms_that_moved_over_0.15_angstrom": {"H1": [11.78, 12.76, 12.22], "H3": [11.52, 3.91, 0.89], "H7": [12.04, 5.2, 12.49], "H11": [11.92, 10.47, -0.08], "Si18": [-0.89, 11.46, 0.13], "Si23": [9.2, 2.8, 12.06], "Si57": [1.56, 0.33, 12.0], "Si63": [11.16, 2.5, 0.57], "Si79": [10.56, 1.87, 2.75], "Si82": [9.15, 2.99, 4.28], "Si94": [-0.11, 1.64, 13.26], "Si101": [0.23, 0.74, 2.56], "Si108": [12.44, 2.32, 10.81], "Si112": [7.49, 3.33, 0.46]}}, {"charge": "0", "unpaired_electrons": 1, "carriers": "on or beside the defect", "formation_energy_in_hse06_ev": 0.48, "formation_energy_in_r2scan_ev": 0.38, "shortest_new_or_shortened_bonds_of_the_film": ["Si63–Si94 at 2.56 Å"], "atoms_with_most_spin": [{"atom": "Si63", "spin": 0.17, "from_where_the_vacancy_was_made_angstrom": 1.6, "bonds": "H at 1.49, Si at 2.32, Si at 2.35, Si at 2.56 Å"}, {"atom": "Si108", "spin": 0.12, "from_where_the_vacancy_was_made_angstrom": 2.9, "bonds": "Si at 2.35, Si at 2.36, Si at 2.40, Si at 2.43 Å"}, {"atom": "Si57", "spin": 0.12, "from_where_the_vacancy_was_made_angstrom": 4.2, "bonds": "Si at 2.31, Si at 2.38, Si at 2.40, Si at 2.47 Å"}], "other_minima": [{"uncorrected_energy_over_this_in_hse06_ev": -0.28, "unpaired_electrons": 1, "carriers": "some trapped elsewhere in the film"}], "unpaired_electrons_tried_in_either_method": [1], "starts": {"HSE06": 2, "r²SCAN": 13}, "largest_force_ev_per_angstrom": 0.019, "relaxed_positions_of_atoms_that_moved_over_0.15_angstrom": {"H1": [11.81, 12.8, 12.22], "H3": [11.41, 3.98, 0.97], "H7": [12.05, 5.18, 12.5], "H11": [11.93, 10.5, -0.12], "Si18": [-0.87, 11.49, 0.12], "Si23": [9.18, 2.84, 12.1], "Si57": [1.62, 0.34, 12.04], "Si63": [11.13, 2.56, 0.61], "Si79": [10.52, 1.9, 2.75], "Si94": [-0.13, 1.62, 13.2], "Si112": [7.45, 3.34, 0.46]}}, {"charge": "−1", "unpaired_electrons": 0, "carriers": "paired, and not located", "lowest_of_the_charges_tried_at_fermi_levels": "above 0.73 eV", "formation_energy_in_hse06_ev": 1.14, "formation_energy_in_r2scan_ev": 0.77, "correction_included_in_hse06_ev": 0.1, "shortest_new_or_shortened_bonds_of_the_film": ["Si63–Si108 at 2.33 Å"], "other_minima": [{"uncorrected_energy_over_this_in_hse06_ev": 0.91, "unpaired_electrons": 2, "carriers": "some trapped elsewhere in the film"}], "unpaired_electrons_tried_in_either_method": [0, 2], "starts": {"HSE06": 2, "r²SCAN": 17}, "largest_force_ev_per_angstrom": 0.011, "relaxed_positions_of_atoms_that_moved_over_0.15_angstrom": {"H3": [11.29, 3.98, 0.87], "H7": [12.18, 5.13, 12.43], "Si22": [13.6, 4.01, 7.7], "Si23": [8.84, 3.02, 12.14], "Si46": [1.26, 1.72, 7.76], "Si51": [0.22, 4.75, 9.94], "Si52": [11.67, 2.73, 7.95], "Si53": [11.36, 0.97, 9.63], "Si63": [10.74, 2.63, 0.54], "Si79": [10.52, 1.88, 2.73], "Si82": [9.14, 2.98, 4.29], "Si84": [12.05, 4.32, 11.17], "Si94": [0.25, 1.49, 13.19], "Si97": [1.57, 0.4, 9.67], "Si108": [11.99, 2.03, 11.69], "Si112": [7.11, 3.41, 0.48]}}], "converged_relaxations_on_16_vcpus": {"HSE06": {"count": 5, "median_seconds": 147, "longest_seconds": 162}, "r²SCAN": {"count": 38, "median_seconds": 23, "longest_seconds": 56}}}